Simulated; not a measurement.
{"formula": "SrCa2BiN", "space_group": "P4/mmm", "property": "refractive index and optical absorption", "method": {"name": "r²SCAN with spin–orbit coupling, by independent particles, with the shift that would give HSE06's gap without the coupling, and without excitons, local fields or phonons", "program": "dft", "known_error": "In our tests it missed 15 measured gaps of compounds of Tl, Pb or Bi by 0.4 eV on average, mostly too low, and eight refractive indices were 4% too high."}, "notes": ["Each transition is smeared by 0.1 eV, which limits how well an onset is placed.", "The remaining notes are on the crystal's structure and ground state.", "The ground state's two gaps alone don't show whether spin–orbit coupling has inverted the bands.", "Without spin–orbit coupling, the gap in r²SCAN+rVV10 of a compound of Pb, Bi or Po can be far wider than the real one, as it is in PbTe and Bi₂Te₃.", "With spin–orbit coupling a gap in r²SCAN+rVV10 is usually too narrow, unless the bands are inverted, so it needn't be nearer the real one than the gap without."], "caution": "Some of these results are doubtful; see the notes after them.", "structure": {"cell": {"a": 4.905, "c": 5.155}, "sites": [["Sr", "1a", 0, 0, 0], ["Ca", "2e", 0, 0.5, 0.5], ["Bi", "1c", 0.5, 0.5, 0], ["N", "1b", 0, 0, 0.5]], "relaxed_in": "r²SCAN+rVV10", "starting_structure": "a calculated one from the Alexandria database"}, "values": {"refractive_index_at_long_wavelengths": 3.15, "electronic_permittivity": 9.92, "refractive_index_at_589_nm": 3.34, "refractive_index_at_589_nm_by_polarisation": {"across c": 3.31, "along c": 3.42}, "birefringence_at_long_wavelengths": 0.216, "birefringence_at_589_nm": 0.114, "abbe_number": null, "onset_of_direct_absorption_at_1_per_μm_eV": 0.61, "onset_above_band_gap_eV": 0.08, "onset_of_direct_absorption_at_10_per_μm_eV": 1.95, "direct_absorption_at_589_nm_per_μm": 13, "efficiency_of_an_ideal_solar_cell_0.5_μm_thick_by_direct_absorption_percent": 15.2}, "ground_state": {"method": "r²SCAN+rVV10", "program": "dft", "energy_above_hull_meV_per_atom": 20, "magnetic_order": "none"}, "notes_on_the_results": {"notes": ["Every transition is moved up by 0.32 eV, which without the coupling would make the least direct gap 0.83 eV, as in HSE06. The coupling narrows r²SCAN's least direct gap by 0.30 eV, to 0.20 eV, which the shift makes 0.53 eV. It narrows r²SCAN's band gap by 0.30 eV, and the same change turns the 0.83 eV in HSE06 into 0.53 eV.", "The polarisations' onsets lie close together: their spread, from where one reaches 1 per μm to where all do, is 0.07 eV.", "Up to 8 eV, the mean ε₂, smoothed, has a peak of 14 at 4.3 eV.", "Light of 589 nm lies above the direct gap, so the index there is the real part of a complex one, which we haven't tested and which can change fast with the wavelength. The mean index rises by 0.0506 from 656 to 486 nm, for an Abbe number of 46.3, which doesn't count, since the crystal absorbs at or near those wavelengths.", "Sunlight (AM1.5G) offers 66.0 mA/cm² above the band gap of 0.53 eV, of which a film 500 nm thick on a mirror, with no reflection at its front, absorbs 62.6. With only the radiative loss of a perfect absorber with that gap, a film's efficiency would be 15.2%. That is as uncertain as the absorption near the edge.", "Without the coupling, by the same functional and shift, absorption would reach 1 per μm at 0.89 eV, which is 0.06 eV above its band gap of 0.83 eV; the spread between polarisations would be 0.19 eV; at 589 nm the absorption would be 8.3 per μm and the index 3.42; a film's efficiency would be 25.5%.", "The shift exceeds the unshifted direct gap with the coupling, so the strength of the absorption near the edge is uncertain.", "HSE06's own gap with the coupling is 0.36 eV, where this spectrum takes 0.53."]}, "run_times": {"this_property": ["r²SCAN single point, 2 runs (5 atoms): 6 s (5×5×5 k-mesh) and 8 s (320 k-points) on 4 vCPUs (AMD EPYC).", "r²SCAN single point with band energies, 2 runs (5 atoms, 192 k-points): 6 s (bands at 3 k-points) and 10 s (bands at 113 k-points) on 4 vCPUs (AMD EPYC).", "HSE06 single point (5 atoms, 128 k-points): 11 s on 16 vCPUs (AMD EPYC).", "r²SCAN+SOC single point with band energies (5 atoms, 128 k-points, with a search for the band edges over many further k-points): 7 s on 16 vCPUs (AMD EPYC).", "r²SCAN+SOC ground state and band symmetries (5 atoms, 6×6×6 k-mesh): 14 s on 16 vCPUs (AMD EPYC).", "r²SCAN+SOC single point with independent-particle optics (5 atoms, 384 k-points, 24,576-point k-mesh for the optics, 78 empty bands): 11 min on 32 vCPUs (AMD EPYC).", "r²SCAN single point with independent-particle optics (5 atoms, 384 k-points, 24,576-point k-mesh for the optics, 39 empty bands): 90 s on 16 vCPUs (AMD EPYC).", "r²SCAN single point with independent-particle optics (5 atoms, 250 k-points, 39 empty bands): 61 s on 4 vCPUs (AMD EPYC).", "Together these used 6.8 vCPU-hours."]}}